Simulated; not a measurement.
{"formula": "CsAgHfSe3", "space_group": "P2_1/m", "property": "band gap", "method": {"name": "HSE06, without phonons or spin–orbit coupling, but for the values that name the coupling", "program": "dft", "known_error": "In our tests on nine compounds of Cu with an early transition metal, HSE06 was usually too wide, by 0.3 eV on average, and in two such oxides of Ag it was within 0.25."}, "notes": ["The change that spin–orbit coupling makes to the gap is from HSE06 made self-consistent with it.", "Coordinates of k are in the reciprocal axes of the conventional cell."], "structure": {"cell": {"a": 8.996, "b": 3.972, "c": 10.256, "beta": 113.09}, "sites": [["Cs", "2e", 0.2446, 0.25, 0.2743], ["Ag", "2e", 0.0696, 0.25, 0.6046], ["Hf", "2e", 0.6866, 0.25, 0.1564], ["Se", "2e", 0.1245, 0.25, 0.8739], ["Se", "2e", 0.5297, 0.25, 0.8683], ["Se", "2e", 0.7449, 0.25, 0.4271]], "relaxed_in": "r²SCAN+rVV10", "starting_structure": "a calculated one, made by putting other elements into a structure from the Materials Project or the Crystallography Open Database and relaxing it with the learned potential PET-OMat"}, "values": {"band_gap_eV": 1.38, "gap_type": "indirect", "valence_top_at": "Γ", "conduction_bottom_at": "zone-boundary point k = (0, 0, 0.5)", "least_direct_gap_eV": 1.44, "least_direct_gap_at": "Γ", "band_gap_with_spin_orbit_eV": 1.35, "least_direct_gap_with_spin_orbit_eV": 1.41}, "ground_state": {"method": "r²SCAN+rVV10", "program": "dft", "energy_above_hull_meV_per_atom": 0, "band_gap_eV": 0.92, "band_gap_with_spin_orbit_eV": 0.89, "magnetic_order": "none"}, "run_times": {"this_property": ["HSE06 single point with band energies, 2 runs (12 atoms): 14 s (15 k-points, bands at 1 k-point) and 57 s (48 k-points, bands at 2 k-points) on 16 vCPUs (Intel Xeon).", "HSE06 single point (12 atoms, 48 k-points): 36 s on 16 vCPUs (Intel Xeon).", "HSE06+SOC single point with band energies (12 atoms, 15 k-points, bands at 1 k-point): 2.6 min on 32 vCPUs (Intel Xeon).", "Together these used 1.9 vCPU-hours."]}}